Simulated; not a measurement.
{"material": "amorphous Y₀.₉B₀.₁O₁.₅ on GaN", "family": "amorphous insulators on GaN and silicon carbide", "design": {"channel": "GaN", "host": "Y", "guest": "B", "share": 0.1, "nitrogen": 0}, "what": "one periodic stack of amorphous Y₀.₉B₀.₁O₁.₅ and GaN(0001), with two interfaces", "formula": "Ga120Y38B4H18N120O72", "method": "Quenched from the melt with the learned potential PET-MAD, and partly relaxed in r²SCAN with the channel's inner planes held. The barriers use this stack's line-up, HSE06 edges for the channel, and dielectric-dependent PBE0 edges for the vibrating glass. The channel is two mirrored halves, whose backs are capped with hydrogen and face each other across a gap.", "check_against_measurements": {"summary": "Barriers for holes were compared with 18 photoemission values from three groups, mostly of simple oxides on GaN. A change of insulator within one group's values was 0.63 eV off, against 1.03 eV for predicting no change, but among the metal oxides alone it was hardly better than predicting no change. Barriers for electrons failed the same check (1.6 eV off, no better than no change), and oxynitrides, the interface's own dipole and the other properties are unchecked.", "properties": {"barrier for holes": {"bar": "missed, with an error in a change of 0.63 eV, where 0.5 was allowed and predicting no change gives 1.03", "least_change_taken_as_resolved": "0.65 eV"}}, "failed": {"barrier for electrons": "an error in a change of 1.63 eV, against a bar of 0.50 and 1.60 for predicting no change"}}, "known_limit": "Against 12 measured cases on GaN and SiC, ten of this method's conduction edges were within about 0.8 eV, as often high as low. MgO's was about 3 eV too low, and that of an oxide of Al and Ti 1.5 eV too high. So a change in the barrier for electrons between insulators was no better than predicting none.", "caveats": ["By our own rule, a cell is partly crystallised if its cations' strongest Bragg peak is over half a perfect crystal's. Glassy ones have 0.15 to 0.4 of it, and some lie between.", "The hybrid's gaps of these glasses can miss those of real films by about 2 eV either way. Silica's is 9.9 eV against a measured 8.9 (Afanas'ev and Stesmans, 2000), and MgO's barriers on GaN are 2.3 eV for holes and 0.1 for electrons, against a measured 1.2 and 2.8 (Supardan and colleagues, 2019)."], "quench_ps": 13.8, "partly_crystallised": false, "strongest_bragg_peak_of_the_cations": 0.22, "barriers_ev": {"electrons": 1.285, "holes": 1.508}, "r2scan_gap_at_one_k_point_ev": 2.385, "largest_force_left_ev_angstrom": 0.109, "structure_from_learned_potential": {"lattice_angstrom": [[9.567, 5.524, 0.0], [-9.567, 5.524, 0.0], [0.0, 0.0, 45.653]], "sites_fractional": [["Ga", 0.0062, 0.5056, 0.6143], ["Ga", 0.1717, 0.8412, 0.6133], ["Ga", 0.993, 0.9938, 0.6161], ["Ga", 0.1674, 0.3364, 0.6093], ["Ga", 0.3395, 0.6751, 0.6147], ["Ga", 0.3275, 0.1727, 0.613], ["Ga", 0.5039, 0.5094, 0.6162], ["Ga", 0.6691, 0.8422, 0.6167], ["Ga", 0.5008, 0.0042, 0.6113], ["Ga", 0.6592, 0.3333, 0.6162], ["Ga", 0.8365, 0.6627, 0.6168], ["Ga", 0.8356, 0.1767, 0.6168], ["N", 0.1719, 0.6745, 0.6005], ["N", 0.3348, 0.01, 0.5994], ["N", 0.1587, 0.1621, 0.5996], ["N", 0.3375, 0.5068, 0.6001], ["N", 0.5046, 0.8384, 0.5998], ["N", 0.4957, 0.3379, 0.601], ["N", 0.6733, 0.6752, 0.6022], ["N", 0.8338, 0.007, 0.6017], ["N", 0.6677, 0.172, 0.601], ["N", 0.8323, 0.4965, 0.6011], ["N", 0.0001, 0.8313, 0.6012], ["N", 0.0003, 0.3375, 0.5995], ["Ga", 0.1675, 0.6674, 0.5578], ["Ga", 0.3333, 0.0013, 0.557], ["Ga", 0.165, 0.1646, 0.5571], ["Ga", 0.3354, 0.502, 0.5575], ["Ga", 0.5012, 0.8334, 0.5575], ["Ga", 0.5001, 0.3344, 0.5581], ["Ga", 0.6682, 0.6684, 0.5589], ["Ga", 0.8332, 0.0011, 0.5588], ["Ga", 0.668, 0.1684, 0.558], ["Ga", 0.8329, 0.4996, 0.5584], ["Ga", 0.9992, 0.8326, 0.5582], ["Ga", 0.9985, 0.3333, 0.5573], ["N", 0.0, 0.5, 0.5437], ["N", 0.1667, 0.8333, 0.5437], ["N", 0.0, 0.0, 0.5437], ["N", 0.1667, 0.3333, 0.5437], ["N", 0.3333, 0.6667, 0.5437], ["N", 0.3333, 0.1667, 0.5437], ["N", 0.5, 0.5, 0.5437], ["N", 0.6667, 0.8333, 0.5437], ["N", 0.5, 0.0, 0.5437], ["N", 0.6667, 0.3333, 0.5437], ["N", 0.8333, 0.6667, 0.5437], ["N", 0.8333, 0.1667, 0.5437], ["Ga", 0.0, 0.5, 0.5008], ["Ga", 0.1667, 0.8333, 0.5008], ["Ga", 0.0, 0.0, 0.5008], ["Ga", 0.1667, 0.3333, 0.5008], ["Ga", 0.3333, 0.6667, 0.5008], ["Ga", 0.3333, 0.1667, 0.5008], ["Ga", 0.5, 0.5, 0.5008], ["Ga", 0.6667, 0.8333, 0.5008], ["Ga", 0.5, 0.0, 0.5008], ["Ga", 0.6667, 0.3333, 0.5008], ["Ga", 0.8333, 0.6667, 0.5008], ["Ga", 0.8333, 0.1667, 0.5008], ["N", 0.1667, 0.6667, 0.4868], ["N", 0.3333, 1.0, 0.4868], ["N", 0.1667, 0.1667, 0.4868], ["N", 0.3333, 0.5, 0.4868], ["N", 0.5, 0.8333, 0.4868], ["N", 0.5, 0.3333, 0.4868], ["N", 0.6667, 0.6667, 0.4868], ["N", 0.8333, 1.0, 0.4868], ["N", 0.6667, 0.1667, 0.4868], ["N", 0.8333, 0.5, 0.4868], ["N", 0.0, 0.8333, 0.4868], ["N", 1.0, 0.3333, 0.4868], ["Ga", 0.1667, 0.6667, 0.4439], ["Ga", 0.3333, 1.0, 0.4439], ["Ga", 0.1667, 0.1667, 0.4439], ["Ga", 0.3333, 0.5, 0.4439], ["Ga", 0.5, 0.8333, 0.4439], ["Ga", 0.5, 0.3333, 0.4439], ["Ga", 0.6667, 0.6667, 0.4439], ["Ga", 0.8333, 1.0, 0.4439], ["Ga", 0.6667, 0.1667, 0.4439], ["Ga", 0.8333, 0.5, 0.4439], ["Ga", 0.0, 0.8333, 0.4439], ["Ga", 1.0, 0.3333, 0.4439], ["N", 0.0, 0.5, 0.4299], ["N", 0.1667, 0.8333, 0.4299], ["N", 0.0, 0.0, 0.4299], ["N", 0.1667, 0.3333, 0.4299], ["N", 0.3333, 0.6667, 0.4299], ["N", 0.3333, 0.1667, 0.4299], ["N", 0.5, 0.5, 0.4299], ["N", 0.6667, 0.8333, 0.4299], ["N", 0.5, 0.0, 0.4299], ["N", 0.6667, 0.3333, 0.4299], ["N", 0.8333, 0.6667, 0.4299], ["N", 0.8333, 0.1667, 0.4299], ["Ga", 0.0, 0.5, 0.387], ["Ga", 0.1667, 0.8333, 0.387], ["Ga", 0.0, 0.0, 0.387], ["Ga", 0.1667, 0.3333, 0.387], ["Ga", 0.3333, 0.6667, 0.387], ["Ga", 0.3333, 0.1667, 0.387], ["Ga", 0.5, 0.5, 0.387], ["Ga", 0.6667, 0.8333, 0.387], ["Ga", 0.5, 0.0, 0.387], ["Ga", 0.6667, 0.3333, 0.387], ["Ga", 0.8333, 0.6667, 0.387], ["Ga", 0.8333, 0.1667, 0.387], ["N", 0.1667, 0.6667, 0.373], ["N", 0.3333, 1.0, 0.373], ["N", 0.1667, 0.1667, 0.373], ["N", 0.3333, 0.5, 0.373], ["N", 0.5, 0.8333, 0.373], ["N", 0.5, 0.3333, 0.373], ["N", 0.6667, 0.6667, 0.373], ["N", 0.8333, 1.0, 0.373], ["N", 0.6667, 0.1667, 0.373], ["N", 0.8333, 0.5, 0.373], ["N", 0.0, 0.8333, 0.373], ["N", 1.0, 0.3333, 0.373], ["H", 0.3333, 1.0, 0.3507], ["H", 0.1667, 0.1667, 0.3507], ["H", 0.3333, 0.5, 0.3507], ["H", 0.5, 0.8333, 0.3507], ["H", 0.6667, 0.6667, 0.3507], ["H", 0.6667, 0.1667, 0.3507], ["H", 0.8333, 0.5, 0.3507], ["H", 0.0, 0.8333, 0.3507], ["H", 1.0, 0.3333, 0.3507], ["Ga", 0.0005, 0.493, 0.001], ["Ga", 0.1642, 0.8279, 0.9973], ["Ga", 0.9963, 0.9915, 0.0006], ["Ga", 0.1659, 0.324, 0.9992], ["Ga", 0.3291, 0.6596, 0.9968], ["Ga", 0.3349, 0.1624, 0.997], ["Ga", 0.4985, 0.4968, 0.0081], ["Ga", 0.6605, 0.8294, 0.0002], ["Ga", 0.5024, 0.9942, 0.9993], ["Ga", 0.6739, 0.3279, 0.0001], ["Ga", 0.8298, 0.6626, 0.9994], ["Ga", 0.8403, 0.1604, 0.0004], ["N", 0.1674, 0.6642, 0.0132], ["N", 0.3332, 0.9963, 0.0121], ["N", 0.1681, 0.1589, 0.0135], ["N", 0.3307, 0.4953, 0.014], ["N", 0.4926, 0.8246, 0.014], ["N", 0.5018, 0.329, 0.0126], ["N", 0.6654, 0.6638, 0.0148], ["N", 0.8299, 0.9899, 0.0151], ["N", 0.6691, 0.1604, 0.0142], ["N", 0.834, 0.498, 0.0141], ["N", 0.9989, 0.8253, 0.0139], ["N", 0.0041, 0.3294, 0.0149], ["Ga", 0.1674, 0.6673, 0.056], ["Ga", 0.3329, 0.999, 0.0556], ["Ga", 0.1671, 0.1656, 0.0562], ["Ga", 0.3306, 0.5, 0.0573], ["Ga", 0.4985, 0.832, 0.0564], ["Ga", 0.4999, 0.3302, 0.0572], ["Ga", 0.6689, 0.6687, 0.0578], ["Ga", 0.8331, 0.9989, 0.0571], ["Ga", 0.6671, 0.1652, 0.0566], ["Ga", 0.8339, 0.5002, 0.0567], ["Ga", 0.0007, 0.8324, 0.0564], ["Ga", 0.0005, 0.3328, 0.057], ["N", 0.0, 0.5, 0.0709], ["N", 0.1667, 0.8333, 0.0709], ["N", 0.0, 0.0, 0.0709], ["N", 0.1667, 0.3333, 0.0709], ["N", 0.3333, 0.6667, 0.0709], ["N", 0.3333, 0.1667, 0.0709], ["N", 0.5, 0.5, 0.0709], ["N", 0.6667, 0.8333, 0.0709], ["N", 0.5, 0.0, 0.0709], ["N", 0.6667, 0.3333, 0.0709], ["N", 0.8333, 0.6667, 0.0709], ["N", 0.8333, 0.1667, 0.0709], ["Ga", 0.0, 0.5, 0.1138], ["Ga", 0.1667, 0.8333, 0.1138], ["Ga", 0.0, 0.0, 0.1138], ["Ga", 0.1667, 0.3333, 0.1138], ["Ga", 0.3333, 0.6667, 0.1138], ["Ga", 0.3333, 0.1667, 0.1138], ["Ga", 0.5, 0.5, 0.1138], ["Ga", 0.6667, 0.8333, 0.1138], ["Ga", 0.5, 0.0, 0.1138], ["Ga", 0.6667, 0.3333, 0.1138], ["Ga", 0.8333, 0.6667, 0.1138], ["Ga", 0.8333, 0.1667, 0.1138], ["N", 0.1667, 0.6667, 0.1278], ["N", 0.3333, 1.0, 0.1278], ["N", 0.1667, 0.1667, 0.1278], ["N", 0.3333, 0.5, 0.1278], ["N", 0.5, 0.8333, 0.1278], ["N", 0.5, 0.3333, 0.1278], ["N", 0.6667, 0.6667, 0.1278], ["N", 0.8333, 1.0, 0.1278], ["N", 0.6667, 0.1667, 0.1278], ["N", 0.8333, 0.5, 0.1278], ["N", 0.0, 0.8333, 0.1278], ["N", 1.0, 0.3333, 0.1278], ["Ga", 0.1667, 0.6667, 0.1707], ["Ga", 0.3333, 1.0, 0.1707], ["Ga", 0.1667, 0.1667, 0.1707], ["Ga", 0.3333, 0.5, 0.1707], ["Ga", 0.5, 0.8333, 0.1707], ["Ga", 0.5, 0.3333, 0.1707], ["Ga", 0.6667, 0.6667, 0.1707], ["Ga", 0.8333, 1.0, 0.1707], ["Ga", 0.6667, 0.1667, 0.1707], ["Ga", 0.8333, 0.5, 0.1707], ["Ga", 0.0, 0.8333, 0.1707], ["Ga", 1.0, 0.3333, 0.1707], ["N", 0.0, 0.5, 0.1847], ["N", 0.1667, 0.8333, 0.1847], ["N", 0.0, 0.0, 0.1847], ["N", 0.1667, 0.3333, 0.1847], ["N", 0.3333, 0.6667, 0.1847], ["N", 0.3333, 0.1667, 0.1847], ["N", 0.5, 0.5, 0.1847], ["N", 0.6667, 0.8333, 0.1847], ["N", 0.5, 0.0, 0.1847], ["N", 0.6667, 0.3333, 0.1847], ["N", 0.8333, 0.6667, 0.1847], ["N", 0.8333, 0.1667, 0.1847], ["Ga", 0.0, 0.5, 0.2276], ["Ga", 0.1667, 0.8333, 0.2276], ["Ga", 0.0, 0.0, 0.2276], ["Ga", 0.1667, 0.3333, 0.2276], ["Ga", 0.3333, 0.6667, 0.2276], ["Ga", 0.3333, 0.1667, 0.2276], ["Ga", 0.5, 0.5, 0.2276], ["Ga", 0.6667, 0.8333, 0.2276], ["Ga", 0.5, 0.0, 0.2276], ["Ga", 0.6667, 0.3333, 0.2276], ["Ga", 0.8333, 0.6667, 0.2276], ["Ga", 0.8333, 0.1667, 0.2276], ["N", 0.1667, 0.6667, 0.2416], ["N", 0.3333, 1.0, 0.2416], ["N", 0.1667, 0.1667, 0.2416], ["N", 0.3333, 0.5, 0.2416], ["N", 0.5, 0.8333, 0.2416], ["N", 0.5, 0.3333, 0.2416], ["N", 0.6667, 0.6667, 0.2416], ["N", 0.8333, 1.0, 0.2416], ["N", 0.6667, 0.1667, 0.2416], ["N", 0.8333, 0.5, 0.2416], ["N", 0.0, 0.8333, 0.2416], ["N", 1.0, 0.3333, 0.2416], ["H", 0.3333, 1.0, 0.2639], ["H", 0.1667, 0.1667, 0.2639], ["H", 0.3333, 0.5, 0.2639], ["H", 0.5, 0.8333, 0.2639], ["H", 0.6667, 0.6667, 0.2639], ["H", 0.6667, 0.1667, 0.2639], ["H", 0.8333, 0.5, 0.2639], ["H", 0.0, 0.8333, 0.2639], ["H", 1.0, 0.3333, 0.2639], ["O", 0.635, 0.8085, 0.9607], ["O", 0.3104, 0.1078, 0.8266], ["Y", 0.2792, 0.3767, 0.8673], ["B", 0.976, 0.7434, 0.72], ["O", 0.0635, 0.585, 0.9005], ["O", 0.6148, 0.786, 0.718], ["Y", 0.4756, 0.3538, 0.6861], ["Y", 0.45, 0.5836, 0.7373], ["Y", 0.4775, 0.7285, 0.9249], ["Y", 0.8602, 0.0499, 0.6827], ["Y", 0.1284, 0.4354, 0.9307], ["O", 0.3458, 0.4338, 0.8217], ["Y", 0.1243, 0.6085, 0.742], ["O", 0.9141, 0.8216, 0.7111], ["O", 0.7753, 0.1443, 0.781], ["O", 0.8676, 0.1534, 0.9618], ["O", 0.1597, 0.8232, 0.9558], ["O", 0.1208, 0.1407, 0.7769], ["O", 0.476, 0.3726, 0.8775], ["O", 0.1366, 0.808, 0.8397], ["O", 0.8954, 0.2874, 0.9057], ["Y", 0.1497, 0.1274, 0.9337], ["O", 0.4988, 0.7192, 0.779], ["O", 0.6725, 0.861, 0.6583], ["B", 0.3487, 0.9535, 0.6649], ["Y", 0.1533, 0.27, 0.7338], ["Y", 0.2874, 0.5849, 0.8038], ["O", 0.8087, 0.6593, 0.9589], ["O", 0.3108, 0.6766, 0.7148], ["O", 0.6426, 0.0496, 0.7189], ["O", 0.5486, 0.2611, 0.7772], ["O", 0.2823, 0.1866, 0.6564], ["O", 0.5129, 0.9887, 0.959], ["Y", 0.9786, 0.6242, 0.8101], ["Y", 0.9676, 0.6285, 0.9371], ["Y", 0.6312, 0.9296, 0.7594], ["O", 0.1761, 0.3308, 0.6499], ["O", 0.4694, 0.9842, 0.6513], ["O", 0.9721, 0.9625, 0.6559], ["Y", 0.7092, 0.6963, 0.6809], ["Y", 0.9341, 0.1295, 0.8107], ["B", 0.1868, 0.2301, 0.6645], ["O", 0.8026, 0.966, 0.8455], ["O", 0.8546, 0.2319, 0.8419], ["O", 0.3575, 0.9738, 0.6946], ["O", 0.9727, 0.9653, 0.8992], ["O", 0.8523, 0.6922, 0.7777], ["O", 0.8371, 0.6306, 0.6566], ["Y", 0.8344, 0.255, 0.7389], ["Y", 0.9002, 0.4212, 0.8714], ["O", 0.2157, 0.896, 0.6533], ["O", 0.8399, 0.1958, 0.6569], ["Y", 0.3367, 0.9209, 0.8092], ["O", 0.1043, 0.1702, 0.6885], ["O", 0.6144, 0.5295, 0.7136], ["O", 0.0862, 0.1629, 0.8462], ["O", 0.3112, 0.1694, 0.7229], ["Y", 0.6591, 0.683, 0.7979], ["Y", 0.3518, 0.9782, 0.9316], ["O", 0.1326, 0.2668, 0.9024], ["Y", 0.711, 0.4788, 0.752], ["O", 0.3899, 0.7796, 0.8336], ["O", 0.1871, 0.315, 0.9599], ["O", 0.026, 0.4015, 0.715], ["Y", 0.4817, 0.1164, 0.7353], ["Y", 0.679, 0.57, 0.8714], ["Y", 0.3552, 0.2766, 0.794], ["O", 0.9227, 0.0924, 0.732], ["O", 0.1772, 0.7002, 0.7854], ["O", 0.5498, 0.183, 0.9091], ["O", 0.6322, 0.3288, 0.6562], ["Y", 0.7082, 0.2599, 0.8091], ["Y", 0.9612, 0.9281, 0.758], ["Y", 0.1529, 0.9897, 0.6913], ["O", 0.5229, 0.5255, 0.656], ["O", 0.4081, 0.8603, 0.8964], ["O", 0.8767, 0.4355, 0.7737], ["Y", 0.921, 0.128, 0.8827], ["O", 0.3146, 0.6262, 0.9568], ["O", 0.3212, 0.4215, 0.7044], ["O", 0.6286, 0.6558, 0.9089], ["O", 0.3529, 0.168, 0.9555], ["O", 0.7045, 0.973, 0.9031], ["O", 0.2272, 0.4674, 0.7616], ["O", 0.7751, 0.4643, 0.8363], ["O", 0.1054, 0.8269, 0.7322], ["Y", 0.5823, 0.3746, 0.9298], ["O", 0.687, 0.317, 0.7192], ["O", 0.8004, 0.9108, 0.7859], ["O", 0.4536, 0.9666, 0.7684], ["O", 0.6295, 0.7309, 0.8458], ["O", 0.8621, 0.7811, 0.8452], ["Y", 0.4459, 0.1649, 0.8677], ["O", 0.0039, 0.4891, 0.9609], ["Y", 0.713, 0.1475, 0.9351], ["Y", 0.8067, 0.8418, 0.9335], ["Y", 0.2286, 0.6955, 0.8697], ["O", 0.3556, 0.6889, 0.6546], ["O", 0.9216, 0.6028, 0.7174], ["Y", 0.5776, 0.9211, 0.861], ["Y", 0.4934, 0.8479, 0.6888], ["O", 0.534, 0.4941, 0.7725], ["O", 0.2565, 0.0448, 0.8938], ["O", 0.0928, 0.5263, 0.8376], ["O", 0.0289, 0.5089, 0.6541], ["O", 0.7765, 0.4968, 0.9022], ["O", 0.9909, 0.9729, 0.9609], ["B", 0.7712, 0.8302, 0.8466], ["Y", 0.8358, 0.441, 0.678], ["O", 0.5434, 0.0768, 0.8377], ["Y", 0.2039, 0.5103, 0.6791], ["Y", 0.0945, 0.9695, 0.859], ["O", 0.3073, 0.5589, 0.8926], ["O", 0.6872, 0.3223, 0.9602]]}, "structure_after_r2scan": {"lattice_angstrom": [[9.567, 5.524, 0.0], [-9.567, 5.524, 0.0], [0.0, 0.0, 45.653]], "sites_fractional": [["Ga", 0.0051, 0.5045, 0.6145], ["Ga", 0.1704, 0.8401, 0.6133], ["Ga", 0.9922, 0.9924, 0.6158], ["Ga", 0.1665, 0.3353, 0.6095], ["Ga", 0.3383, 0.6739, 0.6149], ["Ga", 0.3265, 0.1718, 0.6134], ["Ga", 0.5025, 0.5081, 0.6163], ["Ga", 0.6679, 0.8415, 0.6166], ["Ga", 0.4996, 0.0031, 0.6117], ["Ga", 0.6578, 0.332, 0.6163], ["Ga", 0.8355, 0.6621, 0.6168], ["Ga", 0.835, 0.1755, 0.6165], ["N", 0.1709, 0.6737, 0.6007], ["N", 0.3341, 0.0092, 0.5996], ["N", 0.1584, 0.1616, 0.5997], ["N", 0.3363, 0.5058, 0.6002], ["N", 0.5034, 0.8375, 0.6], ["N", 0.4949, 0.3371, 0.6011], ["N", 0.6722, 0.6744, 0.6024], ["N", 0.833, 0.0059, 0.6016], ["N", 0.6666, 0.1708, 0.601], ["N", 0.8313, 0.4956, 0.6013], ["N", 0.9993, 0.8304, 0.6011], ["N", 0.0002, 0.3371, 0.5996], ["Ga", 0.1673, 0.6673, 0.5578], ["Ga", 0.3334, 0.0014, 0.557], ["Ga", 0.165, 0.1647, 0.5571], ["Ga", 0.3353, 0.502, 0.5576], ["Ga", 0.5011, 0.8333, 0.5576], ["Ga", 0.4997, 0.3342, 0.5581], ["Ga", 0.668, 0.6684, 0.5589], ["Ga", 0.833, 0.0009, 0.5586], ["Ga", 0.6677, 0.1682, 0.5581], ["Ga", 0.8329, 0.4994, 0.5584], ["Ga", 0.9992, 0.8324, 0.5581], ["Ga", 0.9986, 0.3334, 0.5573], ["N", 0.0, 0.5, 0.5437], ["N", 0.1667, 0.8333, 0.5437], ["N", 0.0, 0.0, 0.5437], ["N", 0.1667, 0.3333, 0.5437], ["N", 0.3333, 0.6667, 0.5437], ["N", 0.3333, 0.1667, 0.5437], ["N", 0.5, 0.5, 0.5437], ["N", 0.6667, 0.8333, 0.5437], ["N", 0.5, 0.0, 0.5437], ["N", 0.6667, 0.3333, 0.5437], ["N", 0.8333, 0.6667, 0.5437], ["N", 0.8333, 0.1667, 0.5437], ["Ga", 0.0, 0.5, 0.5008], ["Ga", 0.1667, 0.8333, 0.5008], ["Ga", 0.0, 0.0, 0.5008], ["Ga", 0.1667, 0.3333, 0.5008], ["Ga", 0.3333, 0.6667, 0.5008], ["Ga", 0.3333, 0.1667, 0.5008], ["Ga", 0.5, 0.5, 0.5008], ["Ga", 0.6667, 0.8333, 0.5008], ["Ga", 0.5, 0.0, 0.5008], ["Ga", 0.6667, 0.3333, 0.5008], ["Ga", 0.8333, 0.6667, 0.5008], ["Ga", 0.8333, 0.1667, 0.5008], ["N", 0.1667, 0.6667, 0.4868], ["N", 0.3333, 1.0, 0.4868], ["N", 0.1667, 0.1667, 0.4868], ["N", 0.3333, 0.5, 0.4868], ["N", 0.5, 0.8333, 0.4868], ["N", 0.5, 0.3333, 0.4868], ["N", 0.6667, 0.6667, 0.4868], ["N", 0.8333, 1.0, 0.4868], ["N", 0.6667, 0.1667, 0.4868], ["N", 0.8333, 0.5, 0.4868], ["N", 0.0, 0.8333, 0.4868], ["N", 1.0, 0.3333, 0.4868], ["Ga", 0.1667, 0.6667, 0.4439], ["Ga", 0.3333, 1.0, 0.4439], ["Ga", 0.1667, 0.1667, 0.4439], ["Ga", 0.3333, 0.5, 0.4439], ["Ga", 0.5, 0.8333, 0.4439], ["Ga", 0.5, 0.3333, 0.4439], ["Ga", 0.6667, 0.6667, 0.4439], ["Ga", 0.8333, 1.0, 0.4439], ["Ga", 0.6667, 0.1667, 0.4439], ["Ga", 0.8333, 0.5, 0.4439], ["Ga", 0.0, 0.8333, 0.4439], ["Ga", 1.0, 0.3333, 0.4439], ["N", 0.0, 0.5, 0.4299], ["N", 0.1667, 0.8333, 0.4299], ["N", 0.0, 0.0, 0.4299], ["N", 0.1667, 0.3333, 0.4299], ["N", 0.3333, 0.6667, 0.4299], ["N", 0.3333, 0.1667, 0.4299], ["N", 0.5, 0.5, 0.4299], ["N", 0.6667, 0.8333, 0.4299], ["N", 0.5, 0.0, 0.4299], ["N", 0.6667, 0.3333, 0.4299], ["N", 0.8333, 0.6667, 0.4299], ["N", 0.8333, 0.1667, 0.4299], ["Ga", 0.0, 0.5, 0.387], ["Ga", 0.1667, 0.8333, 0.387], ["Ga", 0.0, 0.0, 0.387], ["Ga", 0.1667, 0.3333, 0.387], ["Ga", 0.3333, 0.6667, 0.387], ["Ga", 0.3333, 0.1667, 0.387], ["Ga", 0.5, 0.5, 0.387], ["Ga", 0.6667, 0.8333, 0.387], ["Ga", 0.5, 0.0, 0.387], ["Ga", 0.6667, 0.3333, 0.387], ["Ga", 0.8333, 0.6667, 0.387], ["Ga", 0.8333, 0.1667, 0.387], ["N", 0.1667, 0.6667, 0.373], ["N", 0.3333, 1.0, 0.373], ["N", 0.1667, 0.1667, 0.373], ["N", 0.3333, 0.5, 0.373], ["N", 0.5, 0.8333, 0.373], ["N", 0.5, 0.3333, 0.373], ["N", 0.6667, 0.6667, 0.373], ["N", 0.8333, 1.0, 0.373], ["N", 0.6667, 0.1667, 0.373], ["N", 0.8333, 0.5, 0.373], ["N", 0.0, 0.8333, 0.373], ["N", 1.0, 0.3333, 0.373], ["H", 0.3333, 1.0, 0.3507], ["H", 0.1667, 0.1667, 0.3507], ["H", 0.3333, 0.5, 0.3507], ["H", 0.5, 0.8333, 0.3507], ["H", 0.6667, 0.6667, 0.3507], ["H", 0.6667, 0.1667, 0.3507], ["H", 0.8333, 0.5, 0.3507], ["H", 0.0, 0.8333, 0.3507], ["H", 1.0, 0.3333, 0.3507], ["Ga", 0.0015, 0.4941, 0.0009], ["Ga", 0.1651, 0.829, 0.9972], ["Ga", 0.9972, 0.9928, 0.0006], ["Ga", 0.1667, 0.3256, 0.9992], ["Ga", 0.3301, 0.6608, 0.9968], ["Ga", 0.3354, 0.1637, 0.997], ["Ga", 0.4993, 0.4985, 0.008], ["Ga", 0.6613, 0.8307, 0.0002], ["Ga", 0.5028, 0.9952, 0.9991], ["Ga", 0.6746, 0.3295, 0.9998], ["Ga", 0.8307, 0.6644, 0.9995], ["Ga", 0.8403, 0.1611, 0.0002], ["N", 0.1683, 0.6654, 0.0131], ["N", 0.3341, 0.9975, 0.012], ["N", 0.1693, 0.1606, 0.0135], ["N", 0.3312, 0.4964, 0.0141], ["N", 0.4936, 0.8261, 0.0139], ["N", 0.5026, 0.3302, 0.0126], ["N", 0.6665, 0.6653, 0.0148], ["N", 0.831, 0.991, 0.0151], ["N", 0.6696, 0.1617, 0.0139], ["N", 0.8349, 0.499, 0.014], ["N", 0.0002, 0.8269, 0.0139], ["N", 0.0043, 0.3301, 0.0148], ["Ga", 0.1675, 0.6675, 0.0559], ["Ga", 0.333, 0.999, 0.0555], ["Ga", 0.1671, 0.1658, 0.0562], ["Ga", 0.3305, 0.5002, 0.0572], ["Ga", 0.4985, 0.8323, 0.0563], ["Ga", 0.5, 0.3304, 0.057], ["Ga", 0.6691, 0.669, 0.0577], ["Ga", 0.8332, 0.9992, 0.057], ["Ga", 0.6671, 0.1652, 0.0564], ["Ga", 0.834, 0.5004, 0.0566], ["Ga", 0.0009, 0.8326, 0.0563], ["Ga", 0.0004, 0.3329, 0.0569], ["N", 0.0, 0.5, 0.0709], ["N", 0.1667, 0.8333, 0.0709], ["N", 0.0, 0.0, 0.0709], ["N", 0.1667, 0.3333, 0.0709], ["N", 0.3333, 0.6667, 0.0709], ["N", 0.3333, 0.1667, 0.0709], ["N", 0.5, 0.5, 0.0709], ["N", 0.6667, 0.8333, 0.0709], ["N", 0.5, 0.0, 0.0709], ["N", 0.6667, 0.3333, 0.0709], ["N", 0.8333, 0.6667, 0.0709], ["N", 0.8333, 0.1667, 0.0709], ["Ga", 0.0, 0.5, 0.1138], ["Ga", 0.1667, 0.8333, 0.1138], ["Ga", 0.0, 0.0, 0.1138], ["Ga", 0.1667, 0.3333, 0.1138], ["Ga", 0.3333, 0.6667, 0.1138], ["Ga", 0.3333, 0.1667, 0.1138], ["Ga", 0.5, 0.5, 0.1138], ["Ga", 0.6667, 0.8333, 0.1138], ["Ga", 0.5, 0.0, 0.1138], ["Ga", 0.6667, 0.3333, 0.1138], ["Ga", 0.8333, 0.6667, 0.1138], ["Ga", 0.8333, 0.1667, 0.1138], ["N", 0.1667, 0.6667, 0.1278], ["N", 0.3333, 1.0, 0.1278], ["N", 0.1667, 0.1667, 0.1278], ["N", 0.3333, 0.5, 0.1278], ["N", 0.5, 0.8333, 0.1278], ["N", 0.5, 0.3333, 0.1278], ["N", 0.6667, 0.6667, 0.1278], ["N", 0.8333, 1.0, 0.1278], ["N", 0.6667, 0.1667, 0.1278], ["N", 0.8333, 0.5, 0.1278], ["N", 0.0, 0.8333, 0.1278], ["N", 1.0, 0.3333, 0.1278], ["Ga", 0.1667, 0.6667, 0.1707], ["Ga", 0.3333, 1.0, 0.1707], ["Ga", 0.1667, 0.1667, 0.1707], ["Ga", 0.3333, 0.5, 0.1707], ["Ga", 0.5, 0.8333, 0.1707], ["Ga", 0.5, 0.3333, 0.1707], ["Ga", 0.6667, 0.6667, 0.1707], ["Ga", 0.8333, 1.0, 0.1707], ["Ga", 0.6667, 0.1667, 0.1707], ["Ga", 0.8333, 0.5, 0.1707], ["Ga", 0.0, 0.8333, 0.1707], ["Ga", 1.0, 0.3333, 0.1707], ["N", 0.0, 0.5, 0.1847], ["N", 0.1667, 0.8333, 0.1847], ["N", 0.0, 0.0, 0.1847], ["N", 0.1667, 0.3333, 0.1847], ["N", 0.3333, 0.6667, 0.1847], ["N", 0.3333, 0.1667, 0.1847], ["N", 0.5, 0.5, 0.1847], ["N", 0.6667, 0.8333, 0.1847], ["N", 0.5, 0.0, 0.1847], ["N", 0.6667, 0.3333, 0.1847], ["N", 0.8333, 0.6667, 0.1847], ["N", 0.8333, 0.1667, 0.1847], ["Ga", 0.0, 0.5, 0.2276], ["Ga", 0.1667, 0.8333, 0.2276], ["Ga", 0.0, 0.0, 0.2276], ["Ga", 0.1667, 0.3333, 0.2276], ["Ga", 0.3333, 0.6667, 0.2276], ["Ga", 0.3333, 0.1667, 0.2276], ["Ga", 0.5, 0.5, 0.2276], ["Ga", 0.6667, 0.8333, 0.2276], ["Ga", 0.5, 0.0, 0.2276], ["Ga", 0.6667, 0.3333, 0.2276], ["Ga", 0.8333, 0.6667, 0.2276], ["Ga", 0.8333, 0.1667, 0.2276], ["N", 0.1667, 0.6667, 0.2416], ["N", 0.3333, 1.0, 0.2416], ["N", 0.1667, 0.1667, 0.2416], ["N", 0.3333, 0.5, 0.2416], ["N", 0.5, 0.8333, 0.2416], ["N", 0.5, 0.3333, 0.2416], ["N", 0.6667, 0.6667, 0.2416], ["N", 0.8333, 1.0, 0.2416], ["N", 0.6667, 0.1667, 0.2416], ["N", 0.8333, 0.5, 0.2416], ["N", 0.0, 0.8333, 0.2416], ["N", 1.0, 0.3333, 0.2416], ["H", 0.3333, 1.0, 0.2639], ["H", 0.1667, 0.1667, 0.2639], ["H", 0.3333, 0.5, 0.2639], ["H", 0.5, 0.8333, 0.2639], ["H", 0.6667, 0.6667, 0.2639], ["H", 0.6667, 0.1667, 0.2639], ["H", 0.8333, 0.5, 0.2639], ["H", 0.0, 0.8333, 0.2639], ["H", 1.0, 0.3333, 0.2639], ["O", 0.6355, 0.8097, 0.9608], ["O", 0.3093, 0.1105, 0.8265], ["Y", 0.2809, 0.3805, 0.8673], ["B", 0.9735, 0.7417, 0.7201], ["O", 0.0631, 0.5887, 0.9003], ["O", 0.6117, 0.7836, 0.7181], ["Y", 0.4734, 0.3517, 0.6864], ["Y", 0.4477, 0.5813, 0.7373], ["Y", 0.4792, 0.7335, 0.9248], ["Y", 0.8608, 0.0482, 0.6822], ["Y", 0.1306, 0.4399, 0.9303], ["O", 0.3483, 0.436, 0.8217], ["Y", 0.1227, 0.6063, 0.7422], ["O", 0.9104, 0.818, 0.711], ["O", 0.7725, 0.1428, 0.7809], ["O", 0.8632, 0.1515, 0.9617], ["O", 0.16, 0.8246, 0.9559], ["O", 0.1163, 0.1377, 0.7768], ["O", 0.4761, 0.3747, 0.8785], ["O", 0.1368, 0.8109, 0.8393], ["O", 0.8957, 0.2908, 0.9056], ["Y", 0.15, 0.1303, 0.9334], ["O", 0.4972, 0.717, 0.7789], ["O", 0.6712, 0.8599, 0.6583], ["B", 0.3454, 0.9501, 0.6651], ["Y", 0.15, 0.2685, 0.7338], ["Y", 0.2877, 0.5865, 0.804], ["O", 0.8103, 0.6634, 0.9592], ["O", 0.3085, 0.6738, 0.7149], ["O", 0.6382, 0.0472, 0.7192], ["O", 0.5471, 0.2589, 0.7773], ["O", 0.2818, 0.1846, 0.6564], ["O", 0.5117, 0.9905, 0.9587], ["Y", 0.9779, 0.6249, 0.8099], ["Y", 0.9658, 0.6287, 0.9371], ["Y", 0.6284, 0.9274, 0.7592], ["O", 0.1749, 0.3286, 0.6501], ["O", 0.467, 0.9822, 0.6516], ["O", 0.9722, 0.962, 0.6557], ["Y", 0.705, 0.6941, 0.6808], ["Y", 0.931, 0.1278, 0.8106], ["B", 0.1858, 0.2277, 0.6645], ["O", 0.8009, 0.9677, 0.8457], ["O", 0.8541, 0.234, 0.8418], ["O", 0.3536, 0.97, 0.6948], ["O", 0.9739, 0.97, 0.8992], ["O", 0.85, 0.6907, 0.7777], ["O", 0.8339, 0.6301, 0.6566], ["Y", 0.8308, 0.2519, 0.7387], ["Y", 0.8992, 0.4242, 0.8714], ["O", 0.2123, 0.892, 0.6535], ["O", 0.8408, 0.193, 0.6566], ["Y", 0.3366, 0.9231, 0.8092], ["O", 0.1041, 0.168, 0.6886], ["O", 0.6126, 0.5276, 0.7137], ["O", 0.085, 0.165, 0.846], ["O", 0.3108, 0.1684, 0.723], ["Y", 0.6567, 0.6802, 0.798], ["Y", 0.3507, 0.9797, 0.9312], ["O", 0.1338, 0.2709, 0.9022], ["Y", 0.7101, 0.4773, 0.752], ["O", 0.3899, 0.7823, 0.8336], ["O", 0.1862, 0.3177, 0.9598], ["O", 0.0256, 0.3983, 0.7157], ["Y", 0.4792, 0.114, 0.7353], ["Y", 0.6782, 0.5732, 0.8716], ["Y", 0.353, 0.2772, 0.7936], ["O", 0.9185, 0.089, 0.7318], ["O", 0.1765, 0.6998, 0.7855], ["O", 0.5485, 0.1828, 0.9086], ["O", 0.6307, 0.3281, 0.6563], ["Y", 0.7085, 0.2615, 0.809], ["Y", 0.9566, 0.9267, 0.7576], ["Y", 0.1506, 0.9864, 0.6911], ["O", 0.5197, 0.5231, 0.6562], ["O", 0.4081, 0.8637, 0.8961], ["O", 0.8757, 0.4341, 0.774], ["Y", 0.9213, 0.1314, 0.8824], ["O", 0.3171, 0.6291, 0.9568], ["O", 0.3187, 0.4191, 0.7046], ["O", 0.6278, 0.6584, 0.9091], ["O", 0.3527, 0.1704, 0.9554], ["O", 0.704, 0.9751, 0.9033], ["O", 0.2258, 0.4646, 0.7621], ["O", 0.7724, 0.4659, 0.8363], ["O", 0.1031, 0.826, 0.7321], ["Y", 0.5791, 0.3736, 0.9293], ["O", 0.6848, 0.3151, 0.7193], ["O", 0.7974, 0.9088, 0.7861], ["O", 0.4504, 0.9632, 0.7683], ["O", 0.6287, 0.732, 0.8455], ["O", 0.8624, 0.7844, 0.8458], ["Y", 0.4456, 0.1677, 0.8674], ["O", 0.0047, 0.4909, 0.9609], ["Y", 0.7122, 0.1501, 0.9346], ["Y", 0.8073, 0.8455, 0.9335], ["Y", 0.2282, 0.6984, 0.8696], ["O", 0.3522, 0.6859, 0.6548], ["O", 0.9197, 0.6009, 0.7179], ["Y", 0.577, 0.9234, 0.8608], ["Y", 0.4909, 0.846, 0.6888], ["O", 0.5329, 0.4921, 0.7724], ["O", 0.2568, 0.0487, 0.8936], ["O", 0.0915, 0.529, 0.8379], ["O", 0.025, 0.5064, 0.6545], ["O", 0.7759, 0.4993, 0.9023], ["O", 0.9924, 0.9765, 0.9609], ["B", 0.7704, 0.8321, 0.8464], ["Y", 0.8328, 0.4428, 0.6781], ["O", 0.5427, 0.0785, 0.8375], ["Y", 0.2, 0.5072, 0.6793], ["Y", 0.095, 0.9728, 0.8588], ["O", 0.3076, 0.5627, 0.8924], ["O", 0.6858, 0.3242, 0.9599]]}, "definitions": "The barrier for holes is the channel's valence edge less the insulator's, and that for electrons is the insulator's conduction edge less the channel's. By our own rule, the glass's valence edge passes over one filled level for every 20 anions, which in oxides usually puts it 0.2 to 0.7 eV under the highest, and with nitrogen can put it further. Its conduction edge passes over up to as many empty levels that are spread over fewer than ten atoms.", "run_times": ["r²SCAN and HSE06 on the channel's crystal (4 atoms): 11 s on 16 vCPUs (Intel Xeon).", "melt, quench and vibrations of the glass with PET-MAD, 6 runs (100 atoms): 1,810 to 1,949 s each on 4 vCPUs (AMD EPYC).", "r²SCAN relaxation of the glass in the DFT code, 6 runs (100 atoms): 137 to 576 s each on 16 vCPUs (Intel Xeon).", "levels of the glass in the DFT code, once with HSE06 and twice with dielectric-dependent PBE0, 6 runs (100 atoms): 255 to 721 s each on 16 vCPUs (Intel Xeon).", "melt and quench of the insulator on the channel with PET-MAD, 10 runs (282 atoms): 1,181 to 2,729 s each on 16 vCPUs (AMD EPYC).", "r²SCAN relaxation of the stack in the DFT code, 10 runs (372 atoms): 343 to 1,846 s each on 16 vCPUs (Intel Xeon)."]}